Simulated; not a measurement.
{"formula": "SrVOSe2", "space_group": "C2/m", "property": "Bader charges", "method": {"name": "r²SCAN, with Bader's analysis of the density", "program": "our DFT code", "known_error": "In our tests on over 100 crystals, our DFT code's and VASP's mean charges of an element differed by 0.01 e in the median, and by about 0.3 e at most, in perchlorates, where our DFT code's match a calculation with all the electrons."}, "notes": ["Sites are numbered by element in the order of the structure's list, and are given only where an element's atoms differ by 0.05 e or more.", "A Bader charge is not an oxidation state: in a salt it's usually smaller, and in an alloy it also counts how the atoms share the space.", "Our own script averages the atoms' charges, and gives any maximum of the density on a bond between two like atoms of a non-metal or metalloid to those atoms.", "Electrons between the atoms, as in an electride, count as an atom's unless the density has a maximum there.", "The remaining notes are on the crystal's structure and ground state.", "Without a U, r²SCAN can turn an insulating sulfide or selenide with moments into a metal, as r²SCAN did GaV₄S₈ in our tests, though most such metals had no gap in HSE06 either.", "r²SCAN can give a metal moments that are too large, or that the real one lacks, and can choose the wrong order."], "caution": "The crystal's structure or ground state is in some doubt; see the notes after the results.", "structure": {"cell": {"a": 11.821, "b": 3.844, "c": 8.598, "beta": 90}, "sites": [["Sr", "4i", 0.2303, 0, 0.6944], ["V", "2a", 0, 0, 0], ["V", "2d", 0, 0.5, 0.5], ["O", "4i", 0.3537, 0, 0.4488], ["Se", "4i", 0.0467, 0, 0.2968], ["Se", "4i", 0.3651, 0, 0.0358]], "relaxed_in": "r²SCAN", "starting_structure": "a calculated one, made by putting other elements into a structure from the Materials Project or the Crystallography Open Database and relaxing it with the learned potential PET-OMat"}, "values": {"mean_charges_e": {"Sr": 1.57, "V": 1.64, "O": -1.26, "Se": -0.98}, "charges_of_unlike_sites_e": {"V1": 1.45, "V2": 1.83, "Se1": -1.03, "Se2": -0.92}, "mean_basin_volumes_Å3": {"Sr": 17.1, "V": 9.8, "O": 14.1, "Se": 28.3}}, "ground_state": {"method": "r²SCAN", "program": "our DFT code", "energy_above_hull_meV_per_atom": 98, "magnetic_order": "ferromagnetic", "kind_of_order_is_decided_in_this_method": false}, "notes_on_the_results": {"notes": ["The remaining notes are on the crystal's structure and ground state.", "The magnetic order is undecided, since the lowest states are too close to rank with confidence."]}, "run_times": {"this_property": ["Our DFT code, r²SCAN single point with Bader charges (10 atoms, 432 k-points, spin-polarised): 36 s on 16 vCPUs (AMD EPYC)."]}}